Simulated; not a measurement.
{"formula": "SrPd4In2Ga", "space_group": "R-3m", "property": "plasma frequency and Fermi velocity", "method": {"name": "r²SCAN", "program": "The DFT code and BoltzTraP2 26.3.1", "known_error": "In our tests on 28 metals, its plasma frequencies missed the measured ones by 13% in the median and were mostly too high, most of all in the magnets Fe and FeSn, at 1.7 and 2.6 times the measured."}, "notes": ["BoltzTraP2 interpolated the bands from 1008 irreducible k-points. The sums over the Fermi surface are at 300 K, without spin–orbit coupling. The plasma frequency is Drude's, unscreened. All electrons are taken to have one mean free path λ, which isn't calculated. Correlations that make electrons heavier are left out."], "values": {"plasma_frequency_eV": 5.68, "rms_fermi_velocity_1e5_m_per_s": 7.61, "resistivity_times_mean_free_path_1e-16_ohm_m2": 12.4, "lowest_plasma_frequency_eV": 4.13, "highest_plasma_frequency_eV": 6.31, "resistivity_times_mean_free_path_along_best_axis_1e-16_ohm_m2": 10.1, "resistivity_times_mean_free_path_along_worst_axis_1e-16_ohm_m2": 22.8}, "structure": {"cell": {"a": 4.513, "c": 27.192}, "sites": [["Sr", "3a", 0, 0, 0], ["Pd", "6c", 0, 0, 0.1372], ["Pd", "6c", 0, 0, 0.4095], ["In", "6c", 0, 0, 0.241], ["Ga", "3b", 0, 0, 0.5]], "relaxed_in": "r²SCAN", "starting_structure": "a calculated one from the Alexandria database"}, "ground_state": {"method": "r²SCAN", "program": "dft", "energy_above_hull_meV_per_atom": 93, "magnetic_order": "none"}, "notes_on_the_results": {"notes": ["The plasma frequency is 6.31 eV in the ab plane and 4.13 along c, with a root mean square of 5.68. On their own k-mesh, these sums have 0.43 states per eV and atom at the Fermi level.", "The resistivity times λ is 10.1 × 10⁻¹⁶ Ω m² in the ab plane and 22.8 along c, with a harmonic mean of 12.4."]}, "run_times": {"this_property": ["r²SCAN single point with band energies (8 atoms, 338 k-points, bands at 58 k-points): 19 s on 4 vCPUs (AMD EPYC).", "r²SCAN single point with band energies, 6 runs (8 atoms, 338 k-points): from 9 s (bands at 144 k-points) to 24 s (bands at 1,008 k-points) on 16 vCPUs (AMD EPYC), summing to 1.7 min.", "BoltzTraP2, band interpolation and Boltzmann transport, 4 runs (8 atoms, 5 bands): from 11 s (144 irreducible k-points) to 17 s (1,008 irreducible k-points) on 4 vCPUs (Intel Xeon), summing to 52 s.", "Together these used 32 vCPU-minutes."]}}